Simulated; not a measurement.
{"formula": "WOBr4", "space_group": "I4", "property": "point defect", "of": {"defect": "O vacancy"}, "method": {"name": "DD-RSH-CAM supercell at one k-point, with the atoms held where r²SCAN+rVV10 left them after a search in PBEsol, and corrected for its size", "program": "VASP 6.6.1, with our DFT code for the band gap and the permittivities, and pydefect 0.10.1 for the correction", "known_error": "Seven anion vacancies' levels were 0.2 eV from measured ones on average."}, "notes": ["Charges from +2 to 0 were calculated, in a supercell of 48 atoms whose images lie 11.9 Å apart. There, at one mean-value k-point, away from Γ, VASP relaxed seven defect structures with PBEsol, and then, with r²SCAN+rVV10, the best at each charge that the defect held. A relaxation stops, often at its first step in the second functional, once it is predicted to gain under 4 meV more in the first or 8 meV in the second, and that gain is counted. One that runs out of steps may have up to 50 meV left. The size correction (after Kumagai and Oba) uses a static permittivity of 8.2 to 9.4 by axis.", "The remaining notes are on the crystal's structure and ground state.", "The gap of a halide in r²SCAN+rVV10 is typically 25 to 35% too narrow, by our tests.", "With spin–orbit coupling a gap in r²SCAN+rVV10 is usually too narrow, so it needn't be nearer the real one than the gap without."], "caution": "Some of these results are doubtful; see the notes after them.", "structure": {"cell": {"a": 9.03, "c": 3.85}, "sites": [["W", "2a", 0, 0, 0], ["O", "2a", 0, 0, 0.4557], ["Br", "8c", 0.0715, 0.7388, 0.9377]], "relaxed_in": "r²SCAN+rVV10", "starting_structure": "a calculated one from the Materials Project"}, "values": {"stable_charges": null, "transition_levels": null}, "ground_state": {"method": "r²SCAN+rVV10", "program": "our DFT code", "energy_above_hull_meV_per_atom": 0, "magnetic_order": "none"}, "notes_on_the_results": {"notes": ["VASP then ran DD-RSH-CAM on four of the defect's structures and on the perfect cell, with the atoms held. Those are the states that were stable in r²SCAN or might become so, and the hybrid hasn't tested any other charge. The valence-band top is the perfect cell's highest level, moved by r²SCAN's step from its k-point to the true top, and the gap of 2.3 eV is DD-RSH-CAM's by our DFT code. These values leave out spin–orbit coupling, which narrows the ground state's gap by 0.21 eV. DD-RSH-CAM's share of exact exchange falls from 100% at short range to 16% at long range, which is the inverse of the crystal's electronic permittivity, and is half way between at 0.4 Å. Where a band edge is made of d levels whose shell isn't full, DD-RSH-CAM's gap can be far too wide: by 1 to 3 eV in the monoxides from MnO to NiO (Liu et al., 2020, J. Phys.: Condens. Matter 32, 015502). In our tests it is 0.7 eV too wide in TiO₂, whose shell is empty, and in LiCoO₂, whose cobalt has no moment, it is 6.5 eV where HSE06 gives 4.2.", "Its levels in DD-RSH-CAM aren't settled, since at a charge of 0 a carrier has a wide orbital, which in so small a cell gains up to 0.3 eV too much by exchange with itself.", "Counting from the valence-band top, the study from r²SCAN+rVV10's energies, in HSE06's gap of 1.8 eV, has (+2/+1) at 1.23 eV; (+1/0) not settled. That puts (+2/+1) 0.57 eV below HSE06's conduction-band bottom.", "These further numbers aren't settled. By DD-RSH-CAM's own states, at +2, +1 and 0, (+2/+1) lies 0.96 eV below the conduction-band bottom, and (+1/0) lies 0.58 eV below the conduction-band bottom. The energy of so spread an electron depends on the cell. At its one k-point, the perfect crystal's lowest empty level lies 0.09 eV above the conduction-band bottom, and the electron gains up to 0.28 eV by exchange with itself."]}, "run_times": {"this_property": ["Our DFT code, r²SCAN DFPT permittivity and Born charges with their ground state (6 atoms, 160 k-points, further k-points of its own for the field's response): 9 s on 16 vCPUs (AMD EPYC).", "Our DFT code, RPA@r²SCAN dielectric matrix at one q-point with its ground state (6 atoms, 3 k-points, 655 empty bands, 150 eV screening cutoff): 29 s on 16 vCPUs (Intel Xeon).", "Our DFT code, DD-RSH-CAM single point (6 atoms, 162 k-points): 97 s on 16 vCPUs (Intel Xeon).", "Our DFT code, DD-RSH-CAM's screened stand-in single point with band energies (6 atoms, 162 k-points, bands at 1 k-point): 3.8 min on 16 vCPUs (Intel Xeon).", "Our DFT code, r²SCAN single point, 2 runs (6 atoms): 5 s (81 k-points) and 14 s (320 k-points) on 4 vCPUs (AMD EPYC).", "Our DFT code, r²SCAN single point with band energies, 2 runs (6 atoms, 81 k-points): 7 s (bands at 18 k-points) and 14 s (bands at 79 k-points) on 4 vCPUs (AMD EPYC).", "Our DFT code, HSE06 single point with band energies (6 atoms, 162 k-points, bands at 1 k-point): 37 s on 16 vCPUs (AMD EPYC).", "Our DFT code, r²SCAN single point with band energies (6 atoms, 192 k-points, bands at 4 k-points): 12 s on 4 vCPUs (Intel Xeon).", "Our DFT code, r²SCAN DFPT Γ-point phonons, permittivity and Born charges with their ground state (6 atoms, 160 k-points, further k-points of its own for the field's response): 20 s on 16 vCPUs (Intel Xeon).", "pydefect, finite-size charge corrections, 14 runs: 2 to 3 s each on 4 vCPUs (AMD EPYC), summing to 33 s.", "Its runs, timed or not, include those on the perfect crystal, and the semilocal search for the defect's structures."]}}